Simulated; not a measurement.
{"formula": "TmTe", "space_group": "Fm-3m", "property": "relaxed structure and ground state", "method": {"name": "LDA", "program": "dft", "in_general": "The crystal is relaxed with density functional theory in a plane-wave PAW code, using LDA, the local density approximation, with spin. DFT starts from a learned potential's guess (PET-MAD or PET-OMat) where that lies near the starting structure, and from the starting structure too where the guess goes far. A few collinear magnetic orders are tried wherever a moment survives, and the relaxation keeps the starting symmetry unless such an order lowers it. All this is at 0 K, for perfectly ordered crystals, without zero-point energy, spin–orbit coupling, a Hubbard U or long-range dispersion forces.", "caveats": ["The formation energy may be measured from another state of elemental Tm than the real one, which is trivalent (Temmerman et al., arXiv:cond-mat/0610263). With 4f in the valence, our tests mostly made that metal partly or wholly divalent.", "The ground state's runs didn't search the filling of the open d or f shell, so a state of lower energy, perhaps with a gap, may have been missed.", "Its PAW files were made for PBE, and in tests two programs' LDA formation energies typically differed by 0.01 eV per atom, and by 0.02 in oxides.", "Its ground states have the 4f electrons of Tm in the valence, without multiplets, so a moment is a spin moment alone. The real Tm²⁺ ion also has a larger orbital moment."]}, "notes": ["The formation energy may be measured from another state of elemental Tm than the real one, which is trivalent (Temmerman et al., arXiv:cond-mat/0610263). With 4f in the valence, our tests mostly made that metal partly or wholly divalent."], "structure": {"cell": {"a": 6.067}, "sites": [["Tm", "4a", 0, 0, 0], ["Te", "4b", 0.5, 0.5, 0.5]], "relaxed_in": "LDA", "starting_structure": "a measured one from the Crystallography Open Database", "before_relaxation": {"space_group": "Fm-3m", "cell": {"a": 6.338}, "sites": [["Tm", "4a", 0, 0, 0], ["Te", "4b", 0.5, 0.5, 0.5]]}}, "values": {"volume_Å3_per_atom": 27.91, "density_g_per_cm3": 8.82, "formation_energy_eV_per_atom": -1.587, "band_gap_eV": 0.0, "magnetic_order": "ferromagnetic", "net_spin_moment_μB_per_formula_unit": 1.09, "largest_atomic_spin_moment_μB": 1.14}, "measured": ["Measured at an unlisted temperature: a = 6.338 Å (Abdusalyamova et al., Journal of Alloys and Compounds 205, 107, 1994; COD 1539394). The relaxed volume is 12.3% smaller."], "notes_on_the_results": {"notes": ["Relaxed TmTe: space group Fm-3m, 2 atoms in the primitive cell, 27.91 Å³ per atom, 8.82 g/cm³", "Neighbours: Tm has 6 Te at 3.03 Å [TmTe₆ octahedron]. Te has 6 Tm at 3.03 Å.", "DFT ends in this structure both from the starting structure and from a learned potential's guess.", "Formation energy: −1.587 eV per atom, from hcp Tm (space group P6_3/mmc, ferromagnetic in LDA) and trigonal Te (space group P3_121).", "Tm's 4f electrons are in the valence, without spin–orbit coupling or multiplets, so its moment is a spin moment alone. The real Tm²⁺ ion also has a larger orbital moment.", "Magnetism: ferromagnetic, with a net moment of 1.09 μB per formula unit (μ₀M = 0.229 T). The pairs that Te bridges at over 140° are Tm–Te–Tm at 6.07 Å (180°). The moments within atomic spheres, whose radii are about 0.4 of each atom's shortest bond and so grow with it, are Tm 1.14 μB.", "This is the lowest state found from 14 collinear starts. On the structure relaxed from parallel spins, rougher runs with fewer k-points give the states these energies in meV per Tm, by the share of Tm–Tm pairs that are opposed: parallel, 0; half at 4.29 Å and all at 6.07 Å, +6.2; half at 4.29 Å and 2/3 at 6.07 Å, +8.6; 2/3 at 4.29 Å and none at 6.07 Å, +13.8. With each relaxed and with the full k-points, the best other state lies 6.4 meV per Tm higher. The list leaves out further states, from +14.6 up.", "Band gap (LDA): none, so it is a metal. The density of states at the Fermi level, averaged over about 0.1 eV, is 7.53 per eV per atom. Its spin polarisation is 98%, in favour of the minority spin."]}, "run_times": {"this_calculation": ["The learned potential PET-OMat, first guess at the structure, which DFT may not use (2 atoms): 6 s on 4 vCPUs (AMD EPYC).", "LDA single point, 17 runs: from 2 s (2 atoms, 6×6×6 k-mesh, spin-polarised, light settings) to 4.9 min (8 atoms, 256 k-points, spin-polarised, light settings) on 4 vCPUs (Intel Xeon), summing to 9.4 min.", "LDA relaxation, 3 runs (2 atoms, spin-polarised): from 30 s (12×12×12 k-mesh, 5 steps) to 63 s (16×16×16 k-mesh, 2 steps) on 4 vCPUs (Intel Xeon), summing to 2.0 min.", "LDA relaxation (4 atoms, 2,048 k-points, spin-polarised, 4 steps): 35 s on 16 vCPUs (Intel Xeon).", "LDA single point with band energies (2 atoms, 16×16×16 k-mesh, bands at 132 k-points, spin-polarised): 42 s on 4 vCPUs (Intel Xeon).", "Together these used 58 vCPU-minutes."]}}